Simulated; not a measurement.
{"formula": "Ba2GaSn4", "space_group": "P2_1/m", "property": "plasma frequency and Fermi velocity", "method": {"name": "r²SCAN", "program": "The DFT code and BoltzTraP2 26.3.1", "known_error": "In our tests on 28 metals, its plasma frequencies missed the measured ones by 13% in the median and were mostly too high, most of all in the magnets Fe and FeSn, at 1.7 and 2.6 times the measured."}, "notes": ["BoltzTraP2 interpolated the bands from 135 irreducible k-points. The sums over the Fermi surface are at 300 K, without spin–orbit coupling. The plasma frequency is Drude's, unscreened. All electrons are taken to have one mean free path λ, which isn't calculated. Correlations that make electrons heavier are left out.", "The remaining notes are on the crystal's structure and ground state.", "r²SCAN puts grey tin, the reference for Sn, about 0.1 eV per atom too far below white tin, the metal (against the real difference in Mehl et al., arXiv:2010.07168). So a metal's formation energy can be about 0.1 eV too high for each Sn atom, as our fit to measured intermetallics also finds, with a wide scatter. That changes its energy above the hull only where elemental Sn is a competing phase."], "structure": {"cell": {"a": 7.121, "b": 7.922, "c": 9.03, "beta": 108.36}, "sites": [["Ba", "2e", 0.2012, 0.25, 0.4202], ["Ba", "2e", 0.2052, 0.25, 0.932], ["Ga", "2e", 0.5942, 0.25, 0.773], ["Sn", "2e", 0.7948, 0.25, 0.083], ["Sn", "2e", 0.7974, 0.25, 0.5642], ["Sn", "4f", 0.4149, 0.5621, 0.7278]], "relaxed_in": "r²SCAN", "starting_structure": "a calculated one from the Alexandria database"}, "values": {"plasma_frequency_eV": 2.32, "rms_fermi_velocity_1e5_m_per_s": 5.17, "resistivity_times_mean_free_path_1e-16_ohm_m2": 49.3, "lowest_plasma_frequency_eV": 1.4, "highest_plasma_frequency_eV": 3.27, "resistivity_times_mean_free_path_along_best_axis_1e-16_ohm_m2": 26.3, "resistivity_times_mean_free_path_along_worst_axis_1e-16_ohm_m2": 115}, "ground_state": {"method": "r²SCAN", "program": "dft", "energy_above_hull_meV_per_atom": 89, "magnetic_order": "none"}, "notes_on_the_results": {"notes": ["The plasma frequency is 3.27 eV along b, 1.86 at 9° from [10−1] and 1.40 at 22° from the normal to the bc plane, with a root mean square of 2.32. On their own k-mesh, these sums have 0.27 states per eV and atom at the Fermi level.", "The resistivity times λ is 26.3 × 10⁻¹⁶ Ω m² along b, 70.9 along [10−1] and 115 at 13° from [101], with a harmonic mean of 49.3."]}, "run_times": {"this_property": ["r²SCAN single point with band energies, 3 runs (14 atoms, 96 k-points): from 17 s (bands at 48 k-points) to 28 s (bands at 320 k-points) on 16 vCPUs (AMD EPYC), summing to 65 s.", "BoltzTraP2, band interpolation and Boltzmann transport, 2 runs (14 atoms, 5 bands): 2 s (48 irreducible k-points) and 2 s (135 irreducible k-points) on 4 vCPUs (Intel Xeon).", "Together these used 18 vCPU-minutes."]}}